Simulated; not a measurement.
{"material": "amorphous SiO₂/largely crystalline HfO₂ with an oxide layer of 75% Ta and 25% Sn", "family": "dipole layers between amorphous silica and largely crystalline hafnia", "design": {"dopant": "Ta", "codopant": "Sn", "share": 25}, "added_cations_1e14_per_cm2": {"Sn": 1.81, "Ta": 5.44}, "method": "Learned potentials made this structure. NEP89 quenched the two films, and PET-MAD relaxed them, and then, with every mass set to 25 u, melted the middle of the stack at 5000 K, held it at 3200 K for 4.5 ps, cooled it to 1400 K in 9 ps and then to 100 K, and relaxed it. r²SCAN at 500 eV (PAW, Γ point, dipole correction) then relaxed it for up to 12 steps, towards 0.12 eV/Å. Atoms tagged 0 stayed where the potentials put them, and those tagged 2 moved as one body. The undoped stacks' and crystalline oxides' values were calculated beforehand in the DFT code, with the same PAW files. A threshold shift is the vacuum step of a blank, which is the same stack with a layer of HfO₂, less this stack's.", "check_against_measurements": "This method missed its check: for six elements, differences between mean shifts were 0.32 V off, where 0.25 was allowed and predicting no change gives 0.44. That supports a large change's direction, and not its size. The other quantities are unchecked. No measured shift was compared for Sn.", "limits": "There is no silicon channel, gate metal or fixed charge, and the layer was put at the interface by hand. The potentials have no explicit long-range electrostatics. PET-MAD's energies favour large dipoles more than r²SCAN's do, so it probably exaggerates differences between layers. The slab's free faces can set its gap. The melt's height is fixed by an assumed volume for each oxide, which the added thickness mostly repeats.", "note": "This is one small glass. Its step scatters from glass to glass by 0.6 to 1.2 V, depending on the layer, so only the mean of many is a prediction. A state's shares are as the DFT code divides it among the atoms, and another division would give other shares.", "zero_of_the_shifts": "The blank only adds HfO₂ to HfO₂, which should shift nothing, yet its vacuum step lies 0.26 ± 0.05 V from that of the stack with no layer, for an unknown cause. So the zero of these shifts is unsure by about that much, and those from the blank were mostly more negative than the measured ones. This layer's mean shift is negative from the blank and positive from the stack with no layer, so the calculation doesn't show which way it moves a threshold.", "threshold_shift_of_all_cells_V": {"mean": -0.155, "standard_error": 0.073, "cells": 118, "mean_from_the_stack_with_no_layer": 0.145}, "r2SCAN": {"vacuum_step_hafnia_less_silica_eV": -1.616, "slab_gap_eV": 3.711, "highest_filled_state_shares": {"O": 0.96, "Si": 0.01, "Hf": 0.01, "Ta": 0.02, "Sn": 0.0}, "lowest_empty_state_shares": {"O": 0.43, "Si": 0.0, "Hf": 0.55, "Ta": 0.02, "Sn": 0.0}, "threshold_shift_V": -0.029, "largest_force_left_eV_per_angstrom": 0.099, "dopants": {"Sn": {"effective_coordination_number": 5.47, "oxygen_bond_angstrom": 2.045, "share_of_its_oxygens_on_Si": 0.27, "share_of_its_oxygens_on_Hf": 0.73}, "Ta": {"effective_coordination_number": 4.56, "oxygen_bond_angstrom": 1.911, "share_of_its_oxygens_on_Si": 0.15, "share_of_its_oxygens_on_Hf": 0.69}}, "Si_O_Si_bridges": 44, "oxygens_on_one_Si": 8, "O_O_bonds": 0}, "structure_from_the_learned_potentials": {"cell_angstrom": [10.5, 10.5, 29.0], "elements": "O Si Si O O Si Si O O Si O O Si O O O O O Si O O O O O O O O O Si O O Si O O O Si Si O O O Si O O O Si O O Si O O Si Si Si O Si O O O O Si O O Si Si Si O Si Si O O O O O O Hf O Hf Hf O O O O Hf Hf O Hf O O O O O O Hf Hf O O Hf Hf O O Hf O O Hf Hf O O O O Hf Hf O O Hf O O Hf O O O O O Hf O O Hf O Hf O Hf O O O O Hf O O O Hf O O O O Hf Ta O O Sn O Ta O Ta O Ta O O Ta O O O O O Sn Ta O O O O O O O", "tags": "011101000001011010001111010101010000000011110111101000111001010111011001112211222121221112221211221122122221111211211122121212111222221211221121111111111111111111111111111", "positions_angstrom": [[0.079, 10.281, 7.368], [3.469, 3.92, 12.783], [6.785, 5.92, 10.563], [0.937, 3.385, 9.498], [1.404, 2.57, 7.164], [6.72, 3.628, 8.707], [5.028, 10.358, 6.733], [2.867, 2.865, 5.054], [10.083, 4.404, 7.388], [9.795, 4.608, 5.777], [2.537, 8.238, 8.137], [7.033, 2.321, 11.478], [1.362, 2.436, 5.543], [8.796, 8.648, 11.752], [4.858, 0.835, 10.807], [9.0, 10.304, 5.209], [7.473, 7.278, 10.041], [5.268, 10.115, 8.312], [1.043, 3.939, 7.964], [8.203, 4.44, 5.425], [8.972, 9.124, 9.047], [2.872, 7.32, 11.088], [1.379, 1.472, 11.368], [0.973, 8.798, 10.004], [4.459, 1.349, 6.429], [7.586, 2.279, 14.078], [0.972, 0.906, 5.153], [4.773, 8.812, 10.642], [0.024, 10.211, 5.731], [9.683, 2.929, 11.428], [4.045, 9.175, 6.2], [5.507, 2.309, 10.944], [6.815, 3.069, 7.208], [0.403, 8.743, 5.21], [2.076, 5.134, 7.57], [9.358, 0.05, 8.421], [3.682, 5.298, 7.791], [0.218, 3.483, 5.016], [10.279, 6.094, 5.327], [7.656, 1.917, 5.09], [2.554, 5.808, 10.488], [0.671, 7.787, 12.396], [8.155, 3.304, 9.373], [2.594, 9.604, 12.178], [0.621, 7.326, 5.95], [3.72, 5.415, 9.425], [4.638, 3.272, 11.877], [5.438, 10.082, 9.942], [7.01, 9.963, 10.319], [2.228, 7.192, 5.739], [9.652, 7.927, 12.917], [4.264, 2.882, 5.9], [7.805, 0.562, 5.954], [8.265, 0.832, 7.5], [8.195, 3.351, 11.004], [5.522, 2.797, 9.401], [6.392, 5.185, 9.134], [6.435, 10.212, 5.95], [4.238, 3.925, 7.158], [1.713, 8.489, 11.422], [4.31, 6.599, 7.038], [1.204, 6.258, 9.671], [3.308, 7.849, 6.748], [0.277, 2.176, 10.443], [1.159, 7.686, 8.81], [9.956, 1.068, 9.549], [7.058, 3.302, 5.638], [8.062, 8.741, 10.328], [3.32, 7.184, 13.494], [5.545, 3.432, 5.021], [0.199, 7.421, 7.534], [7.748, 4.884, 11.379], [1.806, 2.955, 19.667], [4.461, 7.25, 20.38], [4.262, 3.778, 22.458], [0.38, 3.781, 23.933], [5.118, 9.155, 15.754], [9.13, 9.399, 15.97], [5.678, 5.533, 21.975], [3.148, 5.528, 22.17], [2.822, 0.277, 23.981], [10.16, 3.602, 15.438], [6.926, 2.027, 23.559], [1.258, 6.839, 20.183], [8.399, 5.529, 22.17], [6.927, 9.027, 23.559], [4.294, 3.718, 20.349], [1.932, 8.257, 18.946], [9.652, 0.312, 20.331], [8.071, 7.277, 23.982], [5.631, 3.781, 23.93], [5.675, 2.031, 21.973], [3.876, 1.658, 16.061], [1.677, 9.026, 23.56], [9.559, 3.49, 20.248], [6.836, 3.839, 20.086], [1.676, 5.527, 23.561], [4.263, 7.279, 22.46], [1.65, 5.477, 18.966], [1.93, 2.105, 16.607], [1.676, 2.027, 23.558], [0.381, 0.281, 23.932], [4.493, 0.309, 20.253], [9.514, 3.778, 22.458], [9.513, 7.28, 22.459], [0.38, 7.283, 23.935], [0.426, 2.032, 21.975], [7.607, 3.735, 16.554], [9.056, 6.785, 16.262], [9.859, 5.575, 15.014], [6.048, 5.776, 19.965], [3.149, 9.027, 22.17], [0.587, 1.093, 14.376], [5.646, 4.674, 16.74], [8.072, 0.277, 23.981], [3.995, 4.892, 13.949], [8.203, 3.551, 18.628], [7.353, 5.542, 18.264], [2.821, 7.275, 23.983], [3.148, 2.03, 22.169], [9.855, 7.356, 20.293], [8.398, 9.029, 22.17], [8.588, 9.097, 19.841], [2.822, 3.777, 23.984], [7.051, 7.594, 19.942], [9.512, 0.279, 22.457], [1.478, 0.506, 19.134], [5.539, 2.071, 19.75], [9.982, 2.309, 18.043], [4.262, 0.279, 22.458], [5.63, 0.282, 23.931], [0.428, 5.533, 21.976], [8.399, 2.029, 22.169], [5.63, 7.282, 23.934], [5.426, 9.018, 19.759], [0.427, 9.032, 21.974], [3.631, 10.287, 17.177], [8.729, 8.737, 17.916], [6.927, 5.527, 23.56], [5.677, 9.031, 21.976], [3.47, 4.802, 16.54], [5.636, 6.405, 11.655], [8.072, 3.777, 23.983], [3.136, 4.106, 18.657], [0.275, 1.992, 19.803], [7.002, 10.235, 19.84], [3.445, 0.343, 14.602], [7.304, 7.32, 17.188], [7.036, 1.997, 18.384], [3.095, 6.178, 15.148], [4.809, 5.354, 18.481], [7.122, 2.014, 15.709], [5.328, 3.016, 15.571], [4.596, 7.872, 12.317], [8.827, 0.904, 16.083], [5.402, 8.777, 13.702], [1.959, 9.794, 17.897], [6.029, 6.335, 15.889], [1.237, 6.078, 15.125], [7.207, 8.84, 15.749], [9.237, 6.423, 13.364], [2.725, 2.734, 13.59], [2.16, 0.869, 13.114], [0.167, 1.913, 15.975], [5.661, 8.471, 17.774], [2.511, 4.77, 11.714], [3.574, 7.771, 16.009], [5.756, 0.588, 15.947], [9.684, 8.901, 14.19], [4.355, 2.502, 18.055], [0.55, 9.956, 16.687]]}, "structure_after_r2SCAN": {"cell_angstrom": [10.5, 10.5, 29.0], "elements": "O Si Si O O Si Si O O Si O O Si O O O O O Si O O O O O O O O O Si O O Si O O O Si Si O O O Si O O O Si O O Si O O Si Si Si O Si O O O O Si O O Si Si Si O Si Si O O O O O O Hf O Hf Hf O O O O Hf Hf O Hf O O O O O O Hf Hf O O Hf Hf O O Hf O O Hf Hf O O O O Hf Hf O O Hf O O Hf O O O O O Hf O O Hf O Hf O Hf O O O O Hf O O O Hf O O O O Hf Ta O O Sn O Ta O Ta O Ta O O Ta O O O O O Sn Ta O O O O O O O", "tags": "011101000001011010001111010101010000000011110111101000111001010111011001112211222121221112221211221122122221111211211122121212111222221211221121111111111111111111111111111", "positions_angstrom": [[0.079, 10.281, 7.368], [3.452, 3.956, 12.79], [6.775, 5.907, 10.536], [0.91, 3.41, 9.494], [1.404, 2.57, 7.164], [6.706, 3.636, 8.697], [5.028, 10.358, 6.733], [2.867, 2.865, 5.054], [10.083, 4.404, 7.388], [9.795, 4.608, 5.777], [2.537, 8.238, 8.137], [6.99, 2.268, 11.438], [1.362, 2.436, 5.543], [8.786, 8.752, 11.726], [4.79, 0.862, 10.781], [9.0, 10.304, 5.209], [7.486, 7.272, 10.077], [5.268, 10.115, 8.312], [1.043, 3.939, 7.964], [8.203, 4.44, 5.425], [8.905, 9.141, 9.026], [2.82, 7.3, 11.023], [1.433, 1.59, 11.325], [0.911, 8.771, 9.962], [4.459, 1.349, 6.429], [7.521, 2.553, 13.919], [0.972, 0.906, 5.153], [4.653, 8.832, 10.57], [0.024, 10.211, 5.731], [9.65, 2.912, 11.417], [4.045, 9.175, 6.2], [5.459, 2.326, 10.929], [6.815, 3.069, 7.208], [0.403, 8.743, 5.21], [2.076, 5.134, 7.57], [9.358, 0.05, 8.421], [3.682, 5.298, 7.791], [0.218, 3.483, 5.016], [10.279, 6.094, 5.327], [7.656, 1.917, 5.09], [2.508, 5.767, 10.467], [0.594, 7.667, 12.296], [8.126, 3.282, 9.373], [2.436, 9.618, 12.107], [0.621, 7.326, 5.95], [3.704, 5.39, 9.428], [4.624, 3.297, 11.891], [5.379, 10.103, 9.933], [6.93, 9.943, 10.354], [2.228, 7.192, 5.739], [9.612, 7.954, 12.856], [4.264, 2.882, 5.9], [7.805, 0.562, 5.954], [8.265, 0.832, 7.5], [8.153, 3.314, 11.003], [5.486, 2.843, 9.398], [6.404, 5.207, 9.087], [6.435, 10.212, 5.95], [4.238, 3.925, 7.158], [1.635, 8.444, 11.379], [4.31, 6.599, 7.038], [1.169, 6.223, 9.644], [3.308, 7.849, 6.748], [0.258, 2.202, 10.423], [1.159, 7.662, 8.795], [9.96, 1.057, 9.56], [7.058, 3.302, 5.638], [8.024, 8.763, 10.319], [3.177, 7.322, 13.381], [5.545, 3.432, 5.021], [0.199, 7.421, 7.534], [7.69, 4.845, 11.367], [1.608, 3.318, 19.386], [4.29, 7.526, 20.098], [4.102, 4.076, 22.18], [0.22, 4.079, 23.655], [4.938, 9.362, 15.534], [9.002, 9.584, 15.771], [5.517, 5.831, 21.698], [2.988, 5.826, 21.892], [2.662, 0.574, 23.703], [10.129, 3.685, 15.258], [6.765, 2.325, 23.281], [1.107, 7.187, 19.929], [8.239, 5.826, 21.893], [6.766, 9.324, 23.281], [4.162, 4.005, 20.08], [1.772, 8.63, 18.712], [9.46, 0.606, 20.06], [7.911, 7.574, 23.705], [5.471, 4.079, 23.653], [5.515, 2.329, 21.695], [3.775, 1.853, 15.834], [1.517, 9.323, 23.282], [9.397, 3.8, 19.988], [6.691, 4.089, 19.807], [1.516, 5.825, 23.283], [4.103, 7.576, 22.182], [1.576, 5.848, 18.725], [1.81, 2.055, 16.48], [1.516, 2.325, 23.281], [0.22, 0.578, 23.654], [4.318, 0.592, 19.993], [9.354, 4.076, 22.181], [9.352, 7.577, 22.181], [0.22, 7.58, 23.657], [0.266, 2.33, 21.697], [7.529, 4.08, 16.255], [8.925, 6.937, 16.126], [9.652, 5.638, 14.924], [5.902, 6.061, 19.704], [2.989, 9.325, 21.893], [0.477, 1.178, 14.169], [5.509, 4.918, 16.458], [7.912, 0.574, 23.704], [3.9, 5.042, 13.876], [8.066, 3.863, 18.369], [7.258, 5.842, 18.071], [2.661, 7.572, 23.705], [2.988, 2.327, 21.892], [9.699, 7.671, 20.02], [8.238, 9.326, 21.893], [8.387, 9.398, 19.588], [2.662, 4.075, 23.706], [6.869, 7.91, 19.736], [9.352, 0.576, 22.18], [1.388, 0.826, 19.066], [5.406, 2.325, 19.454], [9.816, 2.546, 17.811], [4.101, 0.576, 22.18], [5.47, 0.58, 23.654], [0.267, 5.83, 21.698], [8.238, 2.327, 21.891], [5.47, 7.579, 23.656], [5.233, 9.306, 19.472], [0.267, 9.329, 21.697], [3.586, 10.504, 17.071], [8.574, 8.965, 17.686], [6.767, 5.825, 23.282], [5.517, 9.329, 21.698], [3.298, 4.965, 16.356], [5.585, 6.383, 11.579], [7.912, 4.075, 23.705], [3.005, 4.398, 18.425], [0.121, 2.289, 19.563], [6.799, 10.563, 19.496], [3.38, 0.295, 14.519], [7.168, 7.552, 16.925], [6.863, 2.338, 17.998], [2.884, 6.373, 15.014], [4.715, 5.613, 18.192], [7.015, 2.258, 15.537], [5.23, 3.217, 15.385], [4.546, 7.86, 12.207], [8.683, 1.082, 15.858], [5.312, 8.865, 13.524], [1.838, 10.197, 17.734], [5.878, 6.585, 15.622], [1.026, 6.208, 14.989], [7.093, 9.064, 15.488], [9.053, 6.494, 13.278], [2.834, 2.708, 13.671], [2.111, 0.879, 13.044], [0.05, 1.974, 15.793], [5.537, 8.676, 17.517], [2.452, 4.725, 11.697], [3.381, 7.951, 15.861], [5.647, 0.804, 15.706], [9.754, 8.939, 14.11], [4.17, 2.736, 17.816], [0.357, 10.28, 16.575]]}, "run_times": ["melt and quench of 2 cells with the learned potential PET-MAD, 64 runs (171 atoms): 2,475 to 5,397 s each on 4 vCPUs (AMD EPYC, Intel Xeon).", "r²SCAN relaxation, 128 runs (171 atoms): 139 to 2,448 s each on 16 vCPUs (AMD EPYC, Intel Xeon).", "HSE06 single point, 4 runs (171 atoms): 484 to 1,053 s each on 16 vCPUs (AMD EPYC, Intel Xeon)."]}